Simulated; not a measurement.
{"material": "GaN with Sr on 4.17% of the cation sites and Si on 4.17% of the cation sites, stress-free", "wanted": "its permittivity, stiffness and piezoelectric constants", "series": ["GaN with 2 X on cation sites and 2 Si on cation sites, in a cell of 48 formula units, stress-free: the element X changes", "GaN with 2 Sr on cation sites and 2 X on cation sites, in a cell of 48 formula units, stress-free: the element X changes", "GaN with n Sr on cation sites and n Si on cation sites, in a cell of 48 formula units, stress-free: the number n changes"], "method": "Plane-wave PAW DFT in our DFT code, at 0 K, in a neutral periodic cell of 48 formula units, Ga44Sr2Si2N48, with a smooth cutoff centred at 570 eV (510 in HSE06). Structures were searched with the learned potential PET-MAD, and relaxed on the forces of r²SCAN+rVV10. The cations are in one fixed quasi-random arrangement. The cell's a and c are relaxed, and it keeps its hexagonal shape. Values in r²SCAN, PBEsol, LDA and HSE06 are each relaxed again in that functional, on its own lattice. Gaps are between the last filled and the first empty level on four k-points that include Γ, after a search for lower electronic states. Optical permittivities and Born charges are by perturbation theory, on k-points that our DFT code refines. The ions' harmonic response, the stiffness and the Berry phases are by finite differences on a shifted 2×2×2 k-mesh, and in HSE06 on those four points.", "definitions": "Permittivities are relative and at fixed strain, stiffnesses are at fixed field, and piezoelectric constants are the proper ones. All are those of one domain, with no part from moving walls, hopping defects or a change of phase. Axis 3 is c, from a cation to the anion that it bonds along c, and the tensors are averaged about it. d33f = e33/C33 and e31f = e31 − e33·C13/C33 are a clamped film's, kt² = e33²/(e33² + ε₀·ε33·C33), and the sound speed is the longitudinal one at open circuit. The effective polar frequency is that at which one vibration with all the Born charges' strength would give the ions' part of the permittivity. The shifts are means along axis 3, for a field or a strain along it, and linearity is tested only there. Coordinations are Hoppe's effective ones.", "known_errors": ["Mean errors of r²SCAN+rVV10 against measurements at room temperature, with marks that were set beforehand: undoped wurtzites' stiffness, 5% on 15 values (mark 10%); undoped wurtzites' piezoelectric constants, 17% on 6 values (mark 20%); undoped wurtzites' static permittivity, 8% on 5 values (mark 15%); d33 in wurtzite alloys other than AlScN, 57% on 4 values (mark 30%), which misses; their gain in d33, 37% on 6 changes with doping (mark 50%); wurtzites' optical permittivity, 12% on 11 values (mark 10%) and 37% on 5 changes with doping (mark 50%), which misses.", "For GaN alone, the sizes were off by these amounts: static permittivity +0 to +1% (2 values); stiffness −2 to +5% (5 values); optical permittivity +1% (1 value).", "Most alloys' measured values are films' or resonators', and laboratories differ by up to about half, so that error may not all be the method's. Strained films, GaN's piezoelectric constants and hosts other than AlN, GaN and ZnO weren't checked against measurements.", "Against denser k-meshes, in three alloys, the semilocal permittivities, stiffnesses and e33 moved by 0.2% at most, and the shears' e by under 2%.", "In 8 polar cells VASP, along our DFT code's patterns of shifts, differed on average by 12.6% in the ions' part of ε33, 1.2% in e33 and 0.3% in C33.", "In 12 nitride alloys, the standard deviation between two or three quasi-random arrangements was 0 to 8% in e33, 1 to 12% in d33f and 0 to 5% in ε33."], "phases": {"wurtzite": {"static_permittivity_33": {"r²SCAN+rVV10": 10.97, "r²SCAN": 11.05, "PBEsol": 11.64, "LDA": 11.16, "HSE06": 10.66}, "static_permittivity_11": {"r²SCAN+rVV10": 9.9, "r²SCAN": 9.97, "PBEsol": 10.5, "LDA": 10.1, "HSE06": 9.6}, "optical_permittivity_33": {"r²SCAN+rVV10": 5.59, "r²SCAN": 5.58, "PBEsol": 6.1, "LDA": 5.9, "HSE06": 5.25}, "optical_permittivity_11": {"r²SCAN+rVV10": 5.44, "r²SCAN": 5.43, "PBEsol": 5.92, "LDA": 5.74, "HSE06": 5.12}, "e33_C_per_m2": {"r²SCAN+rVV10": 0.77, "r²SCAN": 0.71, "PBEsol": 0.73, "LDA": 0.8, "HSE06": 0.75}, "e31_C_per_m2": {"r²SCAN+rVV10": -0.4, "r²SCAN": -0.37, "PBEsol": -0.39, "LDA": -0.43, "HSE06": -0.38}, "e15_C_per_m2": {"r²SCAN+rVV10": -0.34, "r²SCAN": -0.31, "PBEsol": -0.32, "LDA": -0.35, "HSE06": -0.32}, "d33_pm_per_V": {"r²SCAN+rVV10": 2.9, "r²SCAN": 2.7, "PBEsol": 2.9, "LDA": 3.0, "HSE06": 2.8}, "d31_pm_per_V": {"r²SCAN+rVV10": -1.5, "r²SCAN": -1.4, "PBEsol": -1.5, "LDA": -1.6, "HSE06": -1.4}, "d15_pm_per_V": {"r²SCAN+rVV10": -3.8, "r²SCAN": -3.4, "PBEsol": -3.8, "LDA": -4.0, "HSE06": -3.4}, "d33f_pm_per_V": {"r²SCAN+rVV10": 2.06, "r²SCAN": 1.92, "PBEsol": 2.09, "LDA": 2.12, "HSE06": 2.02}, "e31f_C_per_m2": {"r²SCAN+rVV10": -0.61, "r²SCAN": -0.56, "PBEsol": -0.59, "LDA": -0.65, "HSE06": -0.58}, "thickness_coupling_kt2_percent": {"r²SCAN+rVV10": 1.6, "r²SCAN": 1.4, "PBEsol": 1.5, "LDA": 1.7, "HSE06": 1.6}, "C33_GPa": {"r²SCAN+rVV10": 372, "r²SCAN": 368, "PBEsol": 351, "LDA": 376, "HSE06": 371}, "C11_GPa": {"r²SCAN+rVV10": 336, "r²SCAN": 333, "PBEsol": 317, "LDA": 337, "HSE06": 339}, "C12_GPa": {"r²SCAN+rVV10": 132, "r²SCAN": 127, "PBEsol": 124, "LDA": 134, "HSE06": 128}, "C13_GPa": {"r²SCAN+rVV10": 102, "r²SCAN": 99, "PBEsol": 97, "LDA": 105, "HSE06": 100}, "C44_GPa": {"r²SCAN+rVV10": 89, "r²SCAN": 90, "PBEsol": 84, "LDA": 88, "HSE06": 92}, "sound_speed_along_c_km_per_s": {"r²SCAN+rVV10": 7.96, "r²SCAN": 7.93, "PBEsol": 7.75, "LDA": 7.92, "HSE06": 7.97}, "gap_eV": {"r²SCAN+rVV10": 2.01, "r²SCAN": 2.01, "PBEsol": 1.54, "LDA": 1.76, "HSE06": 2.93}, "lattice_constants_A": {"r²SCAN+rVV10": [3.196, 5.205], "r²SCAN": [3.204, 5.216], "PBEsol": [3.202, 5.215], "LDA": [3.172, 5.169], "HSE06": [3.204, 5.208]}, "what_explains_them_in_r²SCAN+rVV10": {"c_over_a": 1.628, "mean_u": 0.3768, "least_and_most_buckling_of_a_column_A": [0.4, 0.78], "volume_per_cation_site_A3": 23.03, "density_g_per_cm3": 5.967, "by_element": {"Ga": {"coordination": 4.0, "bond_A": 1.947, "bader_charge_e": 1.66, "born_charge_11_33_e": [2.65, 2.78], "shift_against_N_pm_per_MV_per_cm": 0.25, "shift_against_N_pm_per_percent_of_strain": 0.78}, "Sr": {"coordination": 4.0, "bond_A": 2.35, "bader_charge_e": 1.44, "born_charge_11_33_e": [2.31, 2.41], "shift_against_N_pm_per_MV_per_cm": 0.13, "shift_against_N_pm_per_percent_of_strain": 2.66}, "Si": {"coordination": 4.0, "bond_A": 1.777, "bader_charge_e": 3.14, "born_charge_11_33_e": [3.15, 3.21], "shift_against_N_pm_per_MV_per_cm": 0.15, "shift_against_N_pm_per_percent_of_strain": 0.5}, "N": {"coordination": 3.8, "bond_A": 1.937, "bader_charge_e": -1.71, "born_charge_11_33_e": [-2.66, -2.78]}}, "largest_shear_stress_that_the_held_shape_leaves_GPa": 0.3, "effective_polar_frequency_11_33_per_cm": [543, 518], "ions'_part_of_the_permittivity_33": {"linear": 5.38, "between fields of ±1 MV/cm": 5.38}, "with_the_ions_clamped": {"e33_C_per_m2": -0.85, "C33_GPa": 446}, "ions'_part_of_e33_C_per_m2": {"linear": 1.61, "between strains of ±0.5%": 1.61}}}}, "changes": {"from": "GaN, stress-free", "the wurtzite phase's static permittivity along c": {"r²SCAN+rVV10": 0.43, "r²SCAN": 0.42, "PBEsol": 0.45, "LDA": 0.46, "HSE06": 0.38, "methods_agree_on_the_sign": "yes"}, "the wurtzite phase's e33, in C/m²": {"r²SCAN+rVV10": -0.02, "r²SCAN": -0.02, "PBEsol": -0.02, "LDA": -0.01, "HSE06": -0.02, "methods_agree_on_the_sign": "too close to tell"}, "the wurtzite phase's d33 with its plane clamped, in pm/V": {"r²SCAN+rVV10": 0.1, "r²SCAN": 0.1, "PBEsol": 0.13, "LDA": 0.14, "HSE06": 0.1, "methods_agree_on_the_sign": "yes"}, "the wurtzite phase's thickness coupling kt², in %": {"r²SCAN+rVV10": 0.0, "r²SCAN": 0.0, "PBEsol": 0.0, "LDA": 0.0, "HSE06": 0.0, "methods_agree_on_the_sign": "too close to tell"}, "the wurtzite phase's C33, in GPa": {"r²SCAN+rVV10": -32, "r²SCAN": -31, "PBEsol": -31, "LDA": -33, "HSE06": -30, "methods_agree_on_the_sign": "yes"}}, "r²SCAN+rVV10_structure_of_the_wurtzite_phase": {"cell_A": [[9.589, 0.0, 0.0], [0.0, 11.072, 0.0], [0.0, 0.0, 10.41]], "fractional_positions": {"Ga": "0.9981 0.0011 0.0019; 0.1656 0.2519 0.9982; 0.9992 0.1675 0.2497; 0.1658 0.4165 0.2503; 0.9998 0.9989 0.4989; 0.1673 0.2584 0.4986; 0.0000 0.1679 0.7487; 0.1638 0.4184 0.7453; 0.0011 0.4991 0.9979; 0.1662 0.7471 0.0002; 0.9994 0.6643 0.2511; 0.1632 0.9145 0.2474; 0.9963 0.5005 0.5027; 0.1595 0.7471 0.5003; 0.9983 0.6655 0.7490; 0.1607 0.9147 0.7602; 0.3335 0.9981 0.9971; 0.5035 0.2504 0.0082; 0.3321 0.1708 0.2437; 0.4975 0.4197 0.2500; 0.4975 0.2526 0.4939; 0.3327 0.1604 0.7584; 0.3335 0.5003 0.0057; 0.5029 0.7449 0.9994; 0.3335 0.6654 0.2510; 0.5061 0.9142 0.2468; 0.5051 0.7456 0.4971; 0.3286 0.6710 0.7446; 0.5021 0.9124 0.7585; 0.6688 0.9999 0.0001; 0.8326 0.2493 0.9978; 0.6689 0.1658 0.2511; 0.8361 0.4164 0.2499; 0.6689 0.9972 0.5004; 0.8327 0.2479 0.5007; 0.6650 0.1586 0.7463; 0.8350 0.4176 0.7488; 0.6700 0.5023 0.0064; 0.8325 0.7497 0.9994; 0.8318 0.9178 0.2524; 0.6725 0.5034 0.4952; 0.8347 0.7530 0.4975; 0.6731 0.6695 0.7471; 0.8369 0.9169 0.7499", "Sr": "0.3362 0.0074 0.5068; 0.4972 0.4143 0.7480", "Si": "0.3252 0.5067 0.4966; 0.6687 0.6669 0.2510", "N": "0.9965 0.0005 0.1881; 0.1624 0.2524 0.1845; 0.0023 0.1690 0.4386; 0.1729 0.4303 0.4393; 0.0014 0.0022 0.6884; 0.1689 0.2503 0.6881; 0.0000 0.1670 0.9368; 0.1697 0.4186 0.9343; 0.0003 0.4997 0.1865; 0.1670 0.7461 0.1875; 0.9949 0.6624 0.4377; 0.1423 0.9011 0.4274; 0.9994 0.4990 0.6891; 0.1615 0.7528 0.6888; 0.9984 0.6659 0.9387; 0.1616 0.9138 0.9481; 0.3350 0.9977 0.1906; 0.5052 0.2518 0.1944; 0.3294 0.2022 0.4199; 0.4869 0.4324 0.4474; 0.3306 0.9918 0.7325; 0.4961 0.2141 0.6720; 0.3352 0.1700 0.9468; 0.5034 0.4187 0.9743; 0.3299 0.5012 0.1925; 0.5138 0.7383 0.1915; 0.3324 0.6583 0.4396; 0.5267 0.8998 0.4263; 0.3033 0.5167 0.6599; 0.5014 0.7471 0.6858; 0.3343 0.6650 0.9354; 0.5044 0.9116 0.9475; 0.6695 0.0010 0.1862; 0.8324 0.2516 0.1864; 0.6666 0.1663 0.4374; 0.8346 0.4128 0.4356; 0.6686 0.9921 0.6893; 0.8309 0.2495 0.6887; 0.6659 0.1660 0.9364; 0.8328 0.4168 0.9392; 0.6702 0.5145 0.1994; 0.8204 0.7438 0.1928; 0.6715 0.6657 0.4211; 0.8344 0.9186 0.4383; 0.6949 0.5153 0.6739; 0.8372 0.7538 0.6853; 0.6691 0.6653 0.9360; 0.8344 0.9155 0.9389"}}, "run_times": ["one phase's search with PET-MAD, and its r²SCAN+rVV10 relaxations in our DFT code, 2 runs (96 atoms): 161 to 166 s each on 8 vCPUs (AMD EPYC, Intel Xeon).", "r²SCAN+rVV10 relaxations and responses to fields and strains, for 1 phase, in our DFT code (96 atoms): 3,037 s on 16 vCPUs (AMD EPYC).", "the phases relaxed again in r²SCAN, in our DFT code, with steps from PET-MAD (96 atoms): 120 s on 8 vCPUs (Intel Xeon).", "r²SCAN relaxations and responses to fields and strains, for 1 phase, in our DFT code (96 atoms): 2,414 s on 16 vCPUs (AMD EPYC).", "the phases relaxed again in PBEsol, in our DFT code, with steps from PET-MAD (96 atoms): 40 s on 8 vCPUs (AMD EPYC).", "PBEsol relaxations and responses to fields and strains, for 1 phase, in our DFT code (96 atoms): 4,211 s on 16 vCPUs (Intel Xeon).", "the phases relaxed again in LDA, in our DFT code, with steps from PET-MAD (96 atoms): 44 s on 8 vCPUs (Intel Xeon).", "LDA relaxations and responses to fields and strains, for 1 phase, in our DFT code (96 atoms): 2,244 s on 16 vCPUs (AMD EPYC).", "HSE06 relaxations and responses to fields and strains, for 1 phase, in our DFT code (96 atoms): 10,104 s on 16 vCPUs (AMD EPYC)."]}